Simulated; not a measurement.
{"formula": "NaLiSnF6", "space_group": "P-31c", "property": "relaxed structure and formation energy", "method": {"name": "r²SCAN", "program": "dft", "known_error": "On oxides and halides in our tests, it missed measured formation enthalpies by 0.07 eV per atom and volumes by 1% on average. Its competing phases and elements may have used any of our builds. Put on one zero, their energies agreed within 0.13 meV per atom in nine of ten, but about one magnetic run in fifty ended in another state."}, "notes": ["A learned potential took the relaxation's first steps, and DFT finished it. No distortion of lower symmetry was looked for, except any that an order of spins or orbitals brings, so the crystal may be unstable against one.", "The values with spin–orbit coupling rest on a further run, with no atom moved. All the others leave it out.", "The hull is built from a list of measured and predicted phases of these elements, in the same method. Most of those were relaxed by a learned potential and then loosely by DFT, which in a few left the potential's cell as it was.", "The formation energy is relative to bcc Na, bcc Li, grey Sn and F₂ molecules.", "Our list of phases has no other structure of this formula, so none was compared.", "The gap of a halide in r²SCAN is typically 25 to 35% too narrow, by our tests."], "structure": {"cell": {"a": 5.239, "c": 9.75}, "sites": [["Na", "2b", 0, 0, 0], ["Li", "2c", "1/3", "2/3", 0.25], ["Sn", "2d", "2/3", "1/3", 0.25], ["F", "12i", 0.0078, 0.362, 0.6392]], "relaxed_in": "r²SCAN", "before_relaxation": {"source": "a calculated one from the Alexandria database", "space_group": "P-31c", "cell": {"a": 5.361, "c": 9.91}, "sites": [["Na", "2b", 0, 0, 0], ["Li", "2c", "1/3", "2/3", 0.25], ["Sn", "2d", "2/3", "1/3", 0.25], ["F", "12i", 0.0099, 0.3641, 0.6394]]}}, "values": {"formation_energy_eV_per_atom": -2.948, "energy_above_hull_meV_per_atom": 17, "cohesive_energy_eV_per_atom": 4.19, "band_gap_eV": 6.44, "gap_is_direct": false, "least_direct_gap_eV": 6.51, "density_g_per_cm3": 3.76, "volume_Å3_per_atom": 12.88, "magnetic_order": "none", "formation_energy_with_spin_orbit_eV_per_atom": -2.945, "band_gap_with_spin_orbit_eV": 6.45, "least_direct_gap_with_spin_orbit_eV": 6.51, "dimensions_of_bonding": 3, "is_polar": false, "nearest_neighbours_Å": {"Sn–F": 1.98, "Li–F": 2.03, "Na–F": 2.32}, "neighbours": {"Na": "6 F at 2.32 Å [NaF₆ octahedron]", "Li": "6 F at 2.03 Å [LiF₆ octahedron, angles 81 to 94°]", "Sn": "6 F at 1.98 Å [SnF₆ octahedron, angles 83 to 93°]", "F": "1 Sn at 1.98 Å, 1 Li at 2.03 Å and 1 Na at 2.32 Å"}, "shortest_distances_of_other_pairs_Å": {"Li–Sn": 3.02, "Na–Li": 3.88, "Na–Sn": 3.88}, "lowest_mixture_of_other_formulas": [{"formula": "Li2SnF6", "space_group": "P-31m", "share_of_atoms": 0.5, "formation_energy_eV_per_atom": -2.991, "structure_is_from": "the Materials Project"}, {"formula": "Na2SnF6", "space_group": "P4_2/mnm", "share_of_atoms": 0.5, "formation_energy_eV_per_atom": -2.939, "structure_is_from": "the Materials Project"}], "energy_above_that_mixture_meV_per_atom": 17}, "notes_on_the_results": {"notes": ["Through its 6 F, Na shares corners with 6 Li and 6 Sn. Through its 6 F, Li shares edges with 3 Sn, and corners with 6 Na. Through its 6 F, Sn shares edges with 3 Li, and corners with 6 Na.", "No moments survive from a start with parallel spins.", "The band gap is indirect, from a point near k = (0.62, −0.29, 0.47) to Γ. The least direct gap lies at Γ. Here k is in the reciprocal axes of the conventional cell."]}, "run_times": {"relaxation_and_ground_state": ["The learned potential PET-MAD, first guess at the structure, which DFT may not use (18 atoms): 10 s on 4 vCPUs (Intel Xeon).", "r²SCAN single point, 3 runs (18 atoms): from 13 s (32 k-points) to 22 s (48 k-points, spin-polarised) on 4 vCPUs (Intel Xeon), summing to 51 s.", "r²SCAN relaxation (18 atoms, 48 k-points, 5 steps): 24 s on 4 vCPUs (Intel Xeon).", "r²SCAN single point with band energies (18 atoms, 48 k-points, bands at 52 k-points): 14 s on 16 vCPUs (Intel Xeon).", "r²SCAN single point with band energies (18 atoms, 48 k-points, bands at 27 k-points): 23 s on 4 vCPUs (Intel Xeon).", "r²SCAN+SOC single point with band energies (18 atoms, 32 k-points, bands at 12 k-points): 11 s on 16 vCPUs (Intel Xeon).", "Together these used 14 vCPU-minutes."]}}